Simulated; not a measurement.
{"formula": "BaEr2O4", "space_group": "Pnma", "property": "Bader charges", "method": {"name": "r²SCAN, with Bader's analysis of the density", "program": "our DFT code", "known_error": "In our tests on ten compounds of lanthanides with 4f in the core, our DFT code's charge on the lanthanide was 0.03 to 0.08 e higher than VASP's, and no other element's differed by more."}, "notes": ["A Bader charge is not an oxidation state: in a salt it's usually smaller, and in an alloy it also counts how the atoms share the space.", "Our own script averages the atoms' charges, and gives any maximum of the density on a bond between two like atoms of a non-metal or metalloid to those atoms.", "The remaining notes are on the crystal's structure and ground state.", "Er is calculated as trivalent, with its 4f electrons held in the core, so their moment and levels are left out. Its PAW file is pslibrary's, regenerated with an added f projector that was set by agreement with VASP.", "The gap in r²SCAN is usually too narrow, but the 4f levels that are left out, above all Pr's and Tb's, can really lie inside a wide gap, and make the real one narrower still."], "caution": "The crystal's structure or ground state is in some doubt; see the notes after the results.", "structure": {"cell": {"a": 10.34, "b": 3.412, "c": 12.002}, "sites": [["Ba", "4c", 0.2467, 0.25, 0.1495], ["Er", "4c", 0.073, 0.25, 0.3892], ["Er", "4c", 0.078, 0.25, 0.8916], ["O", "4c", 0.0698, 0.25, 0.574], ["O", "4c", 0.2906, 0.25, 0.8437], ["O", "4c", 0.3857, 0.25, 0.5179], ["O", "4c", 0.4811, 0.25, 0.2828]], "relaxed_in": "r²SCAN", "starting_structure": "a calculated one from the Materials Project"}, "values": {"mean_charges_e": {"Ba": 1.51, "Er": 2.15, "O": -1.45}, "mean_basin_volumes_Å3": {"Ba": 21.9, "Er": 12.8, "O": 14.6}}, "ground_state": {"method": "r²SCAN", "program": "our DFT code", "energy_above_hull_meV_per_atom": 0, "magnetic_order_without_4f_moments": "none"}, "notes_on_the_results": {"notes": ["The remaining notes are on the crystal's structure and ground state.", "Learned potentials relaxed some other structures of this formula and put them higher, and DFT didn't calculate them, so one may still be lower."]}, "run_times": {"this_property": ["Our DFT code, r²SCAN single point with Bader charges (28 atoms, 108 k-points): 24 s on 16 vCPUs (AMD EPYC)."]}}